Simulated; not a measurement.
{"formula": "Ta2Pt3S8", "space_group": "Pbam", "property": "orbital make-up of the electronic states", "method": {"name": "r²SCAN, with Löwdin's projections of the states", "program": "our DFT code", "known_error": "In our tests on 61 crystals, our DFT code and VASP agreed within 0.05 eV on a centre and 1 point on a share nine times in ten, but another choice of orbitals often changes a share by 10 to 60% of itself, and typically moves a centre by 0.1 eV, or by 0.3 for an early metal's d and 0.7 for a metal's p."}, "notes": ["Our DFT code projects the states on free atoms' orbitals, made orthogonal by Löwdin's method, and our own script averages over energy, so counts and shares are approximate.", "A shell's centre is the mean energy of the middle 80% of its filled states, over all its element's atoms, and its marks are the means around their 10% and 90% points. Its count includes its share of the bonds, so a formally empty shell has one too.", "Energies are from the valence-band top, and states are counted down to −12 eV, or −17 for Ta 5d and S 3p. A shell may have gaps between its marks, so its centre is a mean and needn't be a level. Weight in a distant band can pull a mark far out, and the centre too.", "The shares of the highest filled and the lowest empty state are means over any states that are degenerate with them. Those within 0.3 eV can differ, since a flatter band nearby can outweigh that state.", "The rest of the states lies in shells that aren't named, such as most elements' outer s, or in no orbital, as between the atoms. Most metals' empty p shells aren't projected on, so their neighbours' counts and shares take in part of that weight.", "These states are calculated without spin–orbit coupling, which would split Pt 5d and Ta 5d."], "values": {"filled_shells": {"Pt 5d": {"electrons_per_atom": 8.5, "centre_eV": -3.42, "lower_mark_eV": -5.9, "upper_mark_eV": -1.0}, "Ta 5d": {"electrons_per_atom": 3.7, "centre_eV": null, "lower_mark_eV": null, "upper_mark_eV": -0.9}, "S 3p": {"electrons_per_atom": 4.4, "centre_eV": -3.35, "lower_mark_eV": -6.0, "upper_mark_eV": -0.9}}, "shares_within_0.3_eV_of_the_valence_band_top_percent": {"S 3p": 52, "Pt 5d": 29, "Ta 5d": 15, "the rest": 4}, "shares_within_0.3_eV_of_the_conduction_band_bottom_percent": {"Ta 5d": 59, "S 3p": 19, "Pt 5d": 10, "the rest": 13}, "shares_of_the_highest_filled_state_percent": {"S 3p": 43, "Pt 5d": 33, "Ta 5d": 14, "the rest": 10}, "shares_of_the_lowest_empty_state_percent": {"Ta 5d": 63, "S 3p": 18, "Pt 5d": 5, "the rest": 14}}, "structure": {"cell": {"a": 10.618, "b": 14.634, "c": 3.46}, "sites": [["Pt", "2a", 0, 0, 0], ["Pt", "4g", 0.1416, 0.2751, 0], ["Ta", "4h", 0.199, 0.8761, 0.5], ["S", "4g", 0.0321, 0.8427, 0], ["S", "4g", 0.2204, 0.9982, 0], ["S", "4h", 0.0703, 0.372, 0.5], ["S", "4h", 0.2362, 0.7107, 0.5]], "relaxed_in": "r²SCAN", "starting_structure": "a calculated one from the Materials Project"}, "ground_state": {"method": "r²SCAN", "program": "our DFT code", "energy_above_hull_meV_per_atom": 0, "magnetic_order": "none"}, "notes_on_the_results": {"notes": ["Part of Ta 5d lies far down, among the s bands, which pull its lower mark down to −10.1 eV, and can pull its centre too, which comes out at −3.62 eV, so neither is given as a value.", "The remaining notes are on the crystal's structure and ground state.", "At its size, the gap in r²SCAN is typically 20 to 40% too narrow, by our tests, and can be under half the real one."]}, "run_times": {"this_property": ["Our DFT code, r²SCAN single point with density of states (26 atoms, 81 k-points, 384-point k-mesh for the density of states): 74 s on 16 vCPUs (AMD EPYC)."]}}